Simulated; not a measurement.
{"formula": "LaCu0.25Rh0.75Ge2", "space_group": "Cmcm", "property": "random alloy", "of": {"alloy": "LaCu1-xRhxGe2", "x": 0.75}, "method": {"name": "r²SCAN on a special quasirandom cell of 64 atoms, at 0 K and without the entropy of mixing", "program": "The DFT code, and icet 4.0 for the arrangement", "known_error": "We have no test on such alloys, and in our tests on eight alloys of two metals, the mixing energy missed the measured or fitted one by 17 meV per atom on average, and by 48 in Cu–Au."}, "notes": ["Neither end member was found to have moments, and the cell was calculated without spin.", "The cell holds only 4 Cu atoms, so it is a rough stand-in for a random alloy.", "The distances are means over each shared site's 5 nearest atoms.", "The formation energy is relative to double hcp La, fcc Cu, fcc Rh and diamond Ge."], "structure": {"cell": {"a": 4.378, "b": 17.289, "c": 4.338}, "sites": [["La", "4c", 0, 0.1083, 0.25], [{"Cu": 0.25, "Rh": 0.75}, "4c", 0, 0.3199, 0.25], ["Ge", "4c", 0, 0.4595, 0.25], ["Ge", "4c", 0, 0.7496, 0.25]], "relaxed_in": "r²SCAN", "starting_structure": "one between the relaxed LaCuGe2 and LaRhGe2, both begun in the structure of LaCuGe2, which is a calculated one from the Materials Project"}, "values": {"mixing_energy_meV_per_atom": -1.4, "interaction_parameter_eV_per_shared_site": -0.031, "formation_energy_eV_per_atom": -0.87, "density_g_per_cm3": 7.63, "volume_Å3_per_atom": 20.52, "volume_above_vegards_law_percent": -0.1, "mean_nearest_neighbour_distances_Å": {"Cu–Ge": 2.48, "Rh–Ge": 2.48}}, "ground_state": {"method": "r²SCAN", "program": "dft", "energy_above_hull_meV_per_atom": 2}, "notes_on_the_results": {"notes": ["Among measured and predicted phases the hull is of LaRhGe2 (Cmcm) and La2RhCuGe4 (Amm2), and lies 3 meV per atom below the end members in this structure, from which the mixing energy is taken.", "The mixing energy takes the end members on the cell's own k-points, and would be −1.4 meV per atom with them on their usual meshes. In our tests on small cells of metals, the k-points left errors of up to 4 meV per atom in the mixing energy.", "The structure is the supercell's average, in LaCuGe2's symmetry, and the atoms lie up to 0.09 Å from its sites. A learned potential took the relaxation's first steps, and DFT finished it."]}, "run_times": {"this_property": ["r²SCAN single point, 5 runs (8 atoms): from 13 s (64 k-points, spin-polarised) to 39 s (512 k-points) on 4 vCPUs (AMD EPYC), summing to 1.8 min.", "r²SCAN relaxation, 2 runs (8 atoms, 5 steps): 10 s (280 k-points) and 15 s (512 k-points) on 16 vCPUs (AMD EPYC).", "r²SCAN single point with band energies, 2 runs (8 atoms, 270 k-points): 10 s (bands at 238 k-points) and 23 s (bands at 738 k-points) on 16 vCPUs (AMD EPYC).", "r²SCAN single point with band energies, 2 runs (8 atoms, 270 k-points): 16 s (bands at 37 k-points) and 20 s (bands at 58 k-points) on 4 vCPUs (AMD EPYC).", "The learned potential PET-MAD, first guess at the structure, which DFT may not use (8 atoms): 12 s on 4 vCPUs (AMD EPYC).", "r²SCAN single point, 11 runs (8 atoms): from 9 s (196 k-points, light settings) to 37 s (640 k-points) on 4 vCPUs (AMD EPYC), summing to 3.2 min.", "r²SCAN single point, 5 runs: from 11 s (16 atoms, 98 k-points, spin-polarised, light settings) to 4.8 min (64 atoms, 80 k-points) on 16 vCPUs (AMD EPYC), summing to 5.7 min.", "r²SCAN relaxation, 3 runs: from 7 s (8 atoms, 280 k-points, 5 steps) to 4.5 min (64 atoms, 36 k-points, 5 steps) on 16 vCPUs (AMD EPYC), summing to 4.8 min.", "r²SCAN single point with band energies (8 atoms, 270 k-points, bands at 238 k-points): 10 s on 16 vCPUs (AMD EPYC).", "The learned potential PET-MAD, relaxations of the shaken end members, with the choice of their supercell (64 atoms): 32 s on 4 vCPUs (AMD EPYC).", "icet and the learned potential PET-MAD, search for a special quasirandom structure, and its relaxation to start DFT from (64 atoms): 38 s on 4 vCPUs (AMD EPYC).", "Together these used 3.5 vCPU-hours.", "Its runs, timed or not, include those on its pure end members."]}}